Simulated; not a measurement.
{"formula": "SnTaF7", "space_group": "P2_1/m", "property": "spin–orbit splittings at the band edges", "method": {"name": "r²SCAN with spin–orbit coupling", "program": "dft", "known_error": "In our tests on 11 semiconductors with no atom heavier than tellurium, r²SCAN's split-off energies were typically 5% under the measured ones (in Carrier and Wei, arXiv:cond-mat/0403409), while its gaps are usually too narrow, and its spin splittings have had only one test against measurement (Sakano et al., arXiv:1205.3005)."}, "notes": ["The bands, and so the gap, were made self-consistent with spin–orbit coupling, with no atom moved.", "The crystal has an inversion, which with time reversal keeps every level twofold, so no band's spins are split.", "Coordinates of k are in the reciprocal axes of the conventional cell.", "The remaining notes are on the crystal's structure and ground state.", "The gap of a halide in r²SCAN is typically 25 to 35% too narrow, by our tests.", "With spin–orbit coupling a gap in r²SCAN is usually too narrow, so it needn't be nearer the real one than the gap without."], "caution": "The crystal's structure or ground state is in some doubt; see the notes after the results.", "structure": {"cell": {"a": 5.009, "b": 7.32, "c": 6.743, "beta": 92.66}, "sites": [["Sn", "2e", -0.0715, 0.25, 0.323], ["Ta", "2e", 0.4555, 0.25, 0.7972], ["F", "2e", 0.1607, 0.25, 0.9637], ["F", "2e", 0.5815, 0.25, 0.5115], ["F", "2e", 0.6205, 0.25, 0.0806], ["F", "4f", 0.2096, 0.0693, 0.6578], ["F", "4f", 0.3179, 0.545, 0.1981]], "relaxed_in": "r²SCAN", "starting_structure": "a calculated one from the Open Quantum Materials Database"}, "values": {"r²SCAN_gap_without_the_coupling_eV": 4.62, "r²SCAN_gap_with_the_coupling_eV": 4.49, "valence_top_at": "near k = (0.06, 0.27, −0.42)", "conduction_bottom_at": "zone-boundary point k = (0.5, 0, −0.5)", "valence_spin_splitting_meV": 0, "valence_spin_splitting_coefficient_α_eV_Å": 0, "conduction_spin_splitting_meV": 0, "conduction_spin_splitting_coefficient_α_eV_Å": 0}, "ground_state": {"method": "r²SCAN", "program": "dft", "energy_above_hull_meV_per_atom": 0, "magnetic_order": "none"}, "notes_on_the_results": {"notes": ["Without the coupling, neither edge is a threefold level that lies clear of the other bands, so no split-off energy is given.", "The remaining notes are on the crystal's structure and ground state.", "The crystal's relaxation moved far from the starting structure."]}, "run_times": {"this_property": ["r²SCAN+SOC single point with band energies (18 atoms, 40 k-points, with a search for the band edges over many further k-points): 17 s on 16 vCPUs (AMD EPYC)."]}}